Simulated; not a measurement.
{"formula": "ZrTe5", "space_group": "Cm", "property": "Seebeck coefficient against doping and temperature", "of": {"carriers": "electrons"}, "method": {"name": "Boltzmann equation at a constant relaxation time, on r²SCAN's bands with spin–orbit coupling and without rVV10", "program": "The DFT code and BoltzTraP2 26.3.1", "known_error": "In our tests on 18 doped crystals with gaps under 1 eV in r²SCAN, it missed 76 measured coefficients by 24 μV/K in the median, and nine in ten by under 100."}, "notes": ["The undoped values hang on the gap, and the coefficient above all on the assumption that electrons and holes have the same relaxation time.", "Each mass is that of one parabolic band with as many electrons and the same conductivity or Seebeck coefficient. Those are of the electrons alone, and count the undoped crystal's own among them.", "The values without an axis are for grains of all orientations side by side. In so low a symmetry the axes are the conductivity's principal ones, which are found anew at each doping and temperature.", "While one sign of carrier conducts, the coefficient depends on how the relaxation time changes with energy, and not on its length. The second set of values has scattering in proportion to the density of states, which in doped crystals missed measurements by more, nearly always falling short, and sometimes had the wrong sign.", "Doping only moves the Fermi level in the static crystal's bands, which is crude at 10²¹ per cm³. Phonon drag and polarons are left out, and whether the crystal can be so doped or so heated isn't calculated.", "The remaining notes are on the crystal's structure and ground state.", "With spin–orbit coupling a gap in r²SCAN+rVV10 is usually too narrow, so it needn't be nearer the real one than the gap without."], "caution": "Some of these results are doubtful; see the notes after them.", "structure": {"cell": {"a": 13.897, "b": 3.998, "c": 8.904, "beta": 127.44}, "sites": [["Zr", "2a", 0, 0, 0], ["Te", "2a", 0.0572, 0, 0.7295], ["Te", "2a", 0.3664, 0, 0.681], ["Te", "2a", 0.5167, 0, 0.2618], ["Te", "2a", 0.6951, 0, 0.191], ["Te", "2a", 0.7523, 0, 0.9094]], "relaxed_in": "r²SCAN+rVV10", "starting_structure": "a calculated one from the Alexandria database"}, "values": {"net_doping_per_cm3": [1e+18, 1e+19, 1e+20, 1e+21], "seebeck_coefficient_microvolt_per_K": {"300 K": [-379, -241, -113, -46], "600 K": [-14, -210, -199, -85], "900 K": [3, -43, -215, -114]}, "seebeck_coefficient_with_scattering_by_density_of_states_microvolt_per_K": {"300 K": [-260, -108, -36, 2], "600 K": [10, -104, -82, -5], "900 K": [49, 26, -83, -22]}, "seebeck_coefficient_by_axis_microvolt_per_K": {"best conducting": {"300 K": [-379, -244, -117, -52], "600 K": [7, -202, -206, -94], "900 K": [13, -34, -222, -124]}, "second": {"300 K": [-386, -244, -110, -38], "600 K": [-28, -215, -194, -73], "900 K": [-3, -48, -208, -101]}, "third": {"300 K": [-338, -204, -104, -45], "600 K": [-107, -238, -180, -83], "900 K": [-53, -95, -213, -114]}}, "conductivity_over_relaxation_time_1e18_per_ohm_m_s": {"300 K": [0.12, 1.1, 8.7, 53], "600 K": [0.94, 1.2, 7.3, 48], "900 K": [3.5, 3.5, 6.7, 42]}, "conductivity_over_relaxation_time_by_axis_1e18_per_ohm_m_s": {"best conducting": {"300 K": [0.16, 1.5, 13, 83], "600 K": [1.4, 1.8, 11, 77], "900 K": [5.5, 5.5, 10, 69]}, "second": {"300 K": [0.16, 1.5, 12, 68], "600 K": [1.2, 1.6, 9.9, 61], "900 K": [4.4, 4.5, 8.7, 52]}, "third": {"300 K": [0.03, 0.23, 1.5, 6.9], "600 K": [0.14, 0.21, 1.2, 6.6], "900 K": [0.46, 0.48, 1.0, 6.0]}}, "undoped_seebeck_coefficient_microvolt_per_K": {"300 K": 42, "600 K": 16, "900 K": 8}, "undoped_seebeck_coefficient_with_scattering_by_density_of_states_microvolt_per_K": {"300 K": null, "600 K": 28, "900 K": 52}, "undoped_seebeck_coefficient_by_axis_microvolt_per_K": {"best conducting": {"300 K": 61, "600 K": 38, "900 K": 18}, "second": {"300 K": 46, "600 K": 2, "900 K": 2}, "third": {"300 K": -106, "600 K": -81, "900 K": -48}}, "undoped_conductivity_over_relaxation_time_1e18_per_ohm_m_s": {"300 K": 0.04, "600 K": 0.94, "900 K": 3.5}, "undoped_conductivity_over_relaxation_time_by_axis_1e18_per_ohm_m_s": {"best conducting": {"300 K": 0.056, "600 K": 1.4, "900 K": 5.5}, "second": {"300 K": 0.054, "600 K": 1.2, "900 K": 4.5}, "third": {"300 K": 0.0082, "600 K": 0.14, "900 K": 0.46}}, "undoped_carriers_of_each_sign_per_cm3": {"300 K": 1.7e+17, "600 K": 5.3e+18, "900 K": 2.5e+19}, "fermi_level_above_the_conduction_band_bottom_eV": {"300 K": [-0.04, 0.03, 0.12, 0.31], "600 K": [-0.09, -0.05, 0.08, 0.29], "900 K": [-0.1, -0.09, 0.02, 0.26]}, "conductivity_mass_in_electron_masses": {"300 K": [0.25, 0.27, 0.32, 0.54], "600 K": [0.34, 0.35, 0.39, 0.58], "900 K": [0.45, 0.45, 0.48, 0.67]}, "seebeck_mass_in_electron_masses": {"300 K": [0.54, 0.63, 0.9, 1.5], "600 K": [0.9, 0.92, 1.0, 1.5], "900 K": [1.1, 1.1, 1.2, 1.4]}, "highest_power_factor_over_relaxation_time_1e10_W_per_m_K2_s": {"300 K": 11, "600 K": 37, "900 K": 59}, "doping_at_that_power_factor_per_cm3": {"300 K": 6e+20, "600 K": 5e+20, "900 K": 6e+20}, "seebeck_coefficient_at_that_power_factor_microvolt_per_K": {"300 K": -55, "600 K": -112, "900 K": -142}, "with_a_coefficient_of_at_least_100_microvolt_per_K": {"highest_power_factor_over_relaxation_time_1e10_W_per_m_K2_s": {"300 K": 11}, "doping_at_that_power_factor_per_cm3": {"300 K": 1e+20}, "seebeck_coefficient_at_that_power_factor_microvolt_per_K": {"300 K": -108}}, "gap_of_these_bands_eV": 0.19}, "ground_state": {"method": "r²SCAN+rVV10", "program": "dft", "energy_above_hull_meV_per_atom": 41, "magnetic_order": "none"}, "notes_on_the_results": {"notes": ["The undoped crystal's own electrons and holes change the coefficient by 10 μV/K or more up to 10¹⁸ per cm³ at 300 K, up to 10¹⁹ at 600 K and up to 10²⁰ at 900 K, and the second set's often at heavier doping and lower temperature too. Those values, of which some even have their sign reversed, hang on the gap, and on giving electrons and holes the same relaxation time. r²SCAN usually makes a gap too narrow. HSE06 gives these bands a gap of 0.29 eV.", "The bands have a gap of 0.19 eV, against a gap of 0.42 eV without spin–orbit coupling.", "Within 0.3 eV of their bottom, the conduction bands have minima at a point near k = (1.01, 0.01, −0.04) (one valley, in one spin–orbit branch), at a point near k = (0.6, 0.15, 0.2) (4 valleys, in one spin–orbit branch, 0.06 eV higher), at a point near k = (0.6, 0.15, 0.17) (4 valleys, in one spin–orbit branch, 0.23 eV higher), at a point near k = (0.91, 0.47, −0.29) (2 valleys, in one spin–orbit branch, 0.29 eV higher) and further off at other points. Here k is in the reciprocal axes of the conventional cell. Valleys with a barrier of under 15 meV between them count as one. Where the coupling parts the spins, a valley that is named for a point may lie beside it. Where two bands cross, the interpolation can make the crossing look like a valley.", "The sums count the calculated bands' states within 1.2 eV of the band edges, with BoltzTraP2's limit on the Fermi function's argument (fd._FD_XMAX) set to 60. For the second set, our script finds the mean squared velocity at each energy in bins of 0.005 meV, on up to eight randomly shifted k-meshes.", "BoltzTraP2 interpolated the bands from 583 k-points that symmetry leaves distinct, and misses further points near the edges by about 6 meV. As a check, the sums were repeated with those further points in the interpolation, and on a coarser mesh of the interpolated bands, each time with other random shifts. That changes the given tables of Seebeck coefficients and conductivities by 10% or less, with a coefficient's size taken as at least 86 μV/K and at most 500. Any that it changes by over 10%, or doesn't give, is null, as is an axis's coefficient wherever its conductivity is. So is any mass or power factor that rests on one, or itself changes by over 10%, or whose best doping isn't settled.", "The highest power factor is sought among the dopings of 10¹⁷ to 10²¹ per cm³ that give the coefficient the carriers' own sign, and leave the Fermi level within 0.5 eV of the gap. At 300 K its coefficient is under 100 μV/K in size, so the carriers' own conduction of heat would leave a poor thermoelectric.", "The remaining notes are on the crystal's structure and ground state.", "The crystal lies 41 meV per atom above another structure of this formula, one from the Materials Project in space group Cmcm.", "In r²SCAN+rVV10, a gap as narrow as this crystal's is often half the real one, or less."]}, "run_times": {"this_property": ["r²SCAN single point, 2 runs (6 atoms): 7 s (48 k-points) and 15 s (225 k-points) on 4 vCPUs (AMD EPYC).", "r²SCAN single point with band energies (6 atoms, 135 k-points, bands at 184 k-points): 12 s on 16 vCPUs (AMD EPYC).", "r²SCAN single point with band energies, 4 runs (6 atoms, 135 k-points): from 11 s (bands at 20 k-points) to 16 s (bands at 16 k-points) on 4 vCPUs (AMD EPYC), summing to 53 s.", "r²SCAN+SOC single point with band energies, 3 runs (6 atoms, 108 k-points): from 23 s (bands at 64 k-points) to 73 s (bands at 296 k-points) on 16 vCPUs (AMD EPYC), summing to 2.6 min.", "BoltzTraP2, band interpolation and Boltzmann transport, 3 runs (6 atoms, 14 bands): from 16 s to 37 s (both of those: 583 irreducible k-points) on 4 vCPUs (AMD EPYC), summing to 71 s.", "BoltzTraP2, band interpolation and search for valleys (6 atoms, 14 bands, 583 irreducible k-points): 5 s on 4 vCPUs (AMD EPYC).", "Together these used 55 vCPU-minutes."]}}